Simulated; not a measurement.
{"formula": "CuSiO3·H2O", "space_group": "R-3", "property": "refractive index and optical absorption", "method": {"name": "r²SCAN by independent particles, moved to HSE06's gap, without excitons, local fields, phonons or spin–orbit coupling", "program": "dft", "known_error": "We have no test on magnets, and in our tests on 54 other crystals with direct gaps over 1.2 eV, it missed the refractive index measured below the gap by 3% on average."}, "notes": ["The onsets share the error of HSE06's gap. In our tests on nine magnetic oxides of copper, HSE06's gap was always wider than the measured one, by 1.4 eV on average.", "The remaining notes are on the crystal's structure and ground state.", "r²SCAN can choose the wrong magnetic order, or give one to a crystal that really has none."], "caution": "Some of these results are doubtful; see the notes after them.", "structure": {"cell": {"a": 14.58, "c": 7.756}, "sites": [["Cu", "18f", 0.0033, 0.406, 0.4357], ["H", "18f", 0.0279, 0.1521, 0.9547], ["H", "18f", 0.0615, 0.887, 0.1914], ["Si", "18f", 0.0415, 0.8243, 0.5414], ["O", "18f", 0.0189, 0.7191, 0.4357], ["O", "18f", 0.0443, 0.8626, 0.0726], ["O", "18f", 0.0656, 0.5584, 0.3821], ["O", "18f", 0.0716, 0.1806, 0.4166]], "relaxed_in": "r²SCAN", "starting_structure": "a measured one from the Crystallography Open Database"}, "values": {"refractive_index_at_long_wavelengths": 1.64, "electronic_permittivity": 2.69, "refractive_index_at_589_nm": 1.66, "refractive_index_at_589_nm_by_polarisation": {"across c": 1.64, "along c": 1.7}, "birefringence_at_long_wavelengths": 0.057, "birefringence_at_589_nm": 0.064, "abbe_number": 40, "onset_of_direct_absorption_at_1_per_μm_eV": 4.47, "onset_above_band_gap_eV": 0.08, "onset_of_direct_absorption_at_10_per_μm_eV": 4.51, "direct_absorption_at_589_nm_per_μm": 0, "efficiency_of_an_ideal_solar_cell_0.5_μm_thick_by_direct_absorption_percent": 0.0}, "measured": ["Measured: size of the birefringence 0.053 (dioptase, at 589 nm).", "Measured: size of the birefringence 0.053 (dioptase, single crystal, at 589 nm, approximate value)."], "ground_state": {"method": "r²SCAN", "program": "dft", "energy_above_hull_meV_per_atom": 22, "magnetic_order": "antiferromagnetic"}, "notes_on_the_results": {"notes": ["Every transition is moved up by 2.54 eV, which makes the least direct gap 4.39 eV, as in HSE06. That is also its band gap.", "The transition across r²SCAN's least direct gap is forbidden or nearly so: its Kane energy 2|p|²/m is under 0.01 eV. The first transition at that point whose mean Kane energy is 1 eV or more lies 2.90 eV higher.", "The polarisations' onsets lie close together: their spread, from where one reaches 1 per μm to where all do, is 0.01 eV.", "Up to 11 eV, the mean ε₂, smoothed by 0.1 eV, has 5 peaks, of which the lowest in energy and the most prominent are 1.1 at 4.6 eV, 0.96 at 5.2 eV, 0.77 at 5.9 eV and 1.2 at 7.5 eV.", "The shift exceeds the gap that it corrects, so the strength of the absorption near the edge is uncertain. Where that absorption is strong, the index is uncertain too, even at long wavelengths. In a magnet one shift for all transitions is crude, and those within an ion's own shell, which colour many such crystals, are missing.", "The remaining notes are on the crystal's structure and ground state.", "Without a U, the gap in r²SCAN of a compound with moments on an open d shell can be several times too narrow."]}, "run_times": {"this_property": ["HSE06 single point (96 atoms, 2×2×2 k-mesh, spin-polarised): 42 s on 32 vCPUs (AMD EPYC).", "r²SCAN single point with independent-particle optics (96 atoms, 54 k-points, 524 bands, k·p interpolation between the k-points, spin-polarised): 3.5 min on 16 vCPUs (AMD EPYC).", "r²SCAN single point with independent-particle optics (96 atoms, 54 k-points, 1 k-point for the optics, 124 empty bands, spin-polarised): 3.1 min on 16 vCPUs (AMD EPYC).", "Together these used 2.1 vCPU-hours."]}}